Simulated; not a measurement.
{"formula": "Ta2VFe5B2", "space_group": "P4/mbm", "property": "magnetic ground state among collinear orders", "method": {"name": "r²SCAN", "program": "dft", "known_error": "On metals of V to Ni other than oxides and halides in our tests, it told rightly whether a magnet has a net moment or is an antiferromagnet in 82 of 96, made strong magnets' net moments 14% too large on average, and gave moments to 13 of 22 that have no magnetic order. Its competing phases and elements may have used any of our builds. Put on one zero, their energies agreed within 0.13 meV per atom in nine of ten, but about one magnetic run in fifty ended in another state."}, "notes": ["The moments are spins alone, and a site's is that within a sphere whose radius is about 0.4 of its atom's shortest bond.", "A label such as Fe1 counts that element's sites, in the structure's order.", "The values with spin–orbit coupling rest on a further run, with no atom moved and the spins started along c. All the others leave it out.", "The polarisation is averaged over about 0.1 eV.", "Moments that are too large can reverse the polarisation's sign, as they do in iron.", "r²SCAN puts the magnetic metals Cr, Fe and Co too low in energy beside many of their compounds, so one that has been made can seem unstable, most of all where that element is among its competing phases.", "In our tests r²SCAN made most magnetic metals' net moments too large, a few by over half. A weak moment can be several times too large, and even a large one may not be real."], "caution": "Some of these results are doubtful; see the notes after them.", "structure": {"cell": {"a": 8.569, "c": 2.965}, "sites": [["Ta", "4g", 0.1761, 0.6761, 0], ["V", "2a", 0, 0, 0], ["Fe", "2c", 0, 0.5, 0.5], ["Fe", "8j", 0.068, 0.2164, 0.5], ["B", "4g", 0.38, 0.88, 0]], "relaxed_in": "r²SCAN", "starting_structure": "a calculated one from the Alexandria database"}, "values": {"magnetic_order": "ferrimagnetic", "kind_of_order_is_decided_in_this_method": false, "net_moment_μB_per_formula_unit": 0.34, "magnetisation_T": 0.036, "site_moments_μB": {"V": [0.63, -0.57], "Fe1": 0.7, "Fe2": [0.95, -1.13]}, "spin_polarisation_at_fermi_level_percent": 4, "with_spin_orbit": {"sizes_of_spin_moments_μB": {"V": 0.61, "Fe": {"from": 0.7, "to": 1.13}}, "net_spin_moment_μB_per_formula_unit": 0.37}, "without_it_on_the_same_k_points": {"sizes_of_spin_moments_μB": {"V": 0.61, "Fe": {"from": 0.7, "to": 1.13}}, "net_spin_moment_μB_per_formula_unit": 0.37}, "list_of_orders": [{"order": "the ground state's order (spins opposed in all of the Fe2–V pairs at 2.44 Å, half of the Fe1–Fe2 pairs at 2.50 Å, none of the Fe2–Fe2 pairs at 2.75 Å and none of the Fe1–Fe1 pairs at 6.06 Å)", "energy_meV_per_magnetic_atom": -31}, {"order": "spins opposed in all of the Fe2–V pairs at 2.44 Å, half of the Fe1–Fe2 pairs at 2.50 Å, none of the Fe2–Fe2 pairs at 2.75 Å and all of the Fe1–Fe1 pairs at 6.06 Å", "energy_meV_per_magnetic_atom": -30}, {"order": "spins opposed in all of the Fe2–V pairs at 2.44 Å, all of the Fe1–Fe2 pairs at 2.50 Å, none of the Fe2–Fe2 pairs at 2.75 Å and none of the Fe1–Fe1 pairs at 6.06 Å", "energy_meV_per_magnetic_atom": -18.1}, {"order": "Fe opposed to V (spins opposed in all of the Fe2–V pairs at 2.44 Å, none of the Fe1–Fe2 pairs at 2.50 Å, none of the Fe2–Fe2 pairs at 2.75 Å and none of the Fe1–Fe1 pairs at 6.06 Å) (0.4 μB on V and 0.4 μB on Fe)", "energy_meV_per_magnetic_atom": 0}]}, "ground_state": {"method": "r²SCAN", "program": "dft", "energy_above_hull_meV_per_atom": 136}, "notes_on_the_results": {"notes": ["By their coarse meshes of k-points, the list's energies can be several meV off.", "The magnetic order is undecided, since the lowest states are too close to rank with confidence. One of them has opposed spins and no net moment, and the values are for another. Spins are opposed in all of the Fe2–V pairs at 2.44 Å and in half of the Fe1–Fe2 pairs at 2.50 Å.", "This is the lowest state found from 76 collinear starts. The list's distances and energies, per V or Fe atom, are from rougher runs with fewer k-points, on one structure close to the final one. With the two compared states relaxed and with the full k-points, this state lies 24 meV per V or Fe atom below the state that parallel spins led to. Some spins of a parallel start turned over by themselves, so there is no relaxed parallel state to compare with. The list leaves out further states, from −18.0 up."]}}